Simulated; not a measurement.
{"formula": "CdS", "space_group": "Fm-3m", "property": "band gap", "method": {"name": "HSE06, without phonons or spin–orbit coupling, but for the values that name the coupling", "program": "dft", "known_error": "In our tests on 150 semiconductors to which it gave 1 to 4 eV, HSE06 missed the measured gap by 0.3 eV on average, and was up to about 1 eV too narrow in ionic ones."}, "notes": ["HSE06's band edges were sought on its k-mesh, at points where the ground state's bands lie at or near their edges, and where its own levels pointed to a narrower gap. So a place that symmetry doesn't fix is usually taken from those bands, and is only rough.", "Coordinates of k are in the reciprocal axes of the conventional cell.", "The remaining notes are on the crystal's structure and ground state.", "A real form can lie above another if it is made at high pressure or temperature. DFT can also misrank two forms, as r²SCAN puts rutile above anatase, and hcp Co above bcc."], "caution": "The crystal's structure or ground state is in some doubt; see the notes after the results.", "values": {"band_gap_eV": 1.23, "gap_type": "indirect", "valence_top_at": "near k = (0.4, 0.4, 0.01)", "conduction_bottom_at": "X", "least_direct_gap_eV": 2.78, "least_direct_gap_at": "Γ", "band_gap_with_spin_orbit_eV": 1.22}, "measured": ["Measured on CdS (phase not stated): band gap 2.4 eV (bulk macrocrystals).", "Measured on CdS (P63mc): band gap 2.45 eV (298 K).", "Measured on CdS (wurtzite, zincblende): band gap 2.42 eV (300 K, direct).", "Measured on CdS (greenockite, P63mc): band gap 2.4 eV.", "Measured on CdS (P63mc): band gap 2.53 eV (298 K).", "Measured on CdS (wurtzite, P63mc): band gap 2.5 eV (bulk)."], "structure": {"cell": {"a": 5.453}, "sites": [["Cd", "4a", 0, 0, 0], ["S", "4b", 0.5, 0.5, 0.5]], "relaxed_in": "r²SCAN", "starting_structure": "a calculated one from the Materials Project"}, "ground_state": {"method": "r²SCAN", "program": "dft", "energy_above_hull_meV_per_atom": 80, "band_gap_eV": 0.75, "magnetic_order": "none"}, "notes_on_the_results": {"notes": ["The gap with spin–orbit coupling is HSE06's, less the 0.01 eV that the coupling takes from the gap in r²SCAN on this structure.", "The remaining notes are on the crystal's structure and ground state.", "The crystal lies 80 meV per atom above another structure of this formula, a measured one (COD 1011054) in space group P6_3mc."]}, "run_times": {"this_property": ["HSE06 single point with band energies (2 atoms, 7×7×7 k-mesh, bands at 3 k-points): 15 s on 16 vCPUs (AMD EPYC).", "r²SCAN+SOC single point with band energies (2 atoms, 7×7×7 k-mesh, with a search for the band edges): 10 s on 4 vCPUs (AMD EPYC).", "Together these used 4.7 vCPU-minutes.", "Of these, the runs added for a study of the band edges with spin–orbit coupling used 40 vCPU-seconds."]}}